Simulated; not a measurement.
{"title": "On amorphous HfOF₂, one Hf atom takes 3 acac in exchange for the surface's halide", "sort": "ligand exchange", "process": "A model of a step in thermal atomic layer etching. Materials and reagents are varied systematically, so this pair needn't be a known or workable etch.", "surface": "amorphous HfOF₂. The reacting atom is one of the top Hf atoms, chosen for its bonds to F. As prepared it has 6 F as neighbours, of which 1 F is terminal. But the starting surface here is a rebuilt form that a search found, 0.24 eV below the prepared one in r²SCAN+rVV10, in which the Hf atom has moved 2.1 Å and has 6 F and 1 O as neighbours.", "notation": "Each energy is that of its equation's right side less the left, so it's negative where energy is released. What isn't in square brackets is a gas. acac is acetylacetonate.", "series": [{"series": "On fluorides and fluorinated surfaces, a metal atom takes 3 acac in exchange for the surface's halide", "what_changes": "the surface", "here": "amorphous HfOF₂"}, {"series": "On amorphous HfOF₂, one Hf atom takes 3 of an anionic ligand in exchange for the surface's halide", "what_changes": "the ligand", "here": "acac"}, {"series": "On amorphous HfOF₂, one Hf atom takes one acac after another", "what_changes": "their number", "here": 3}], "method": {"slab": "The slab is the lowest of 16 melts that were quenched within about 25 ps by the learned potential PET-MAD with D3(BJ). Both its sides were relaxed in r²SCAN+rVV10 before its lowest atoms were held. For this record DFT relaxed all but the 36 held atoms of the slab's 104 (Hf₂₆O₂₆F₅₂), in a periodic cell of 11.80 by 11.80 Å at 90° (1.39 nm²) that is 32.5 Å high.", "dft": "Plane-wave PAW DFT in our DFT code, with a cutoff of 570 eV (around which the plane waves fade out), the Γ point alone, Gaussian smearing of 0.02 eV and a dipole correction. Each gas is one molecule in a box, at the same cutoff. Structures were converged on r²SCAN+rVV10's own forces, to 0.03 eV/Å unless a doubt says otherwise, by our optimiser, in which a learned potential only chooses the next point. Each energy is then a single point with a search for lower electronic states, magnetic ones included. The values in HSE06-D3(BJ), rev-vdW-DF2, RPBE and ωB97M-V are such single points on r²SCAN+rVV10's structures, and not those methods' own minima or saddles. RPBE has no dispersion term, so can put a state that dispersion binds, as it does a large adsorbed molecule, far too high.", "search": "Each changed surface was searched with the potential PET-MAD-S 1.6, learned from r²SCAN without spin, with D3(BJ) added, in 432 to 624 relaxations from random starts, short hot dynamics, ligands placed anew and hops of anions. Only forms in which every ligand is whole and bonded to the reacting atom, and no other metal atom has moved by over 1.6 Å, were counted. Those counts include a deeper search, from new starts and with more moves of anions, for the surface with 2 acac on its Hf atom and 2 F fewer, the surface with 3 acac on its Hf atom and 3 F fewer and the surface without its Hf atom and 4 F. The vacancy was also searched without the limit on moves, which gained 0.1 eV at most. More starts were then made from these states' forms and their relatives' (with other ligands, or more or fewer, on this slab or a like one), and most were first relaxed and ranked with a second learned potential. Such a start led DFT to the given form of [the starting surface] and [the surface with 2 acac on its Hf atom and 2 F fewer]. This record's counts and times leave out that ranking, and the starts that weren't kept. Molecules' shapes and spins were searched with the learned potential OrbMol-v2. DFT relaxed the lowest one or few of each, and its own lowest is given. A lower form may exist."}, "known_errors": ["This sort missed our check against the temperatures at which chlorosilanes and TiCl₄ begin to etch fluoride powders, which tests only an order. Over 17 cases, the energy of an atom's whole removal from one flat face in r²SCAN+rVV10 put 28 of 38 like pairs (74%) in the measured order, where the mark was 75% and chance gives 50%. Those cases rest on seven slabs, and no other ligand or sort of surface was tested.", "A search with twice the effort and another seed led DFT to a form of one of the changed surfaces over 0.1 eV lower in 11 of 46 repeated cases (by up to 1.33 eV). Those repeats were made without any deeper search. On halides, slabs with 1.5 to 2.1 times the atoms changed 12 cases' energies by 0.076 eV on average (2.1% of their mean size), and by at most 0.22. VASP, on the same structures and where it found the same total moments, changed 26 cases' energies by 0.035 eV on average (1.3% of their mean size), and by at most 0.18. A finer k-mesh changed 24 cases' energies by 0.007 eV on average (0.2% of their mean size), and by at most 0.08.", "With two or more ligands on the atom, one search alone can miss a far lower form. ", "Molecules and crystals passed our check of the changes between like cases, against measured or tabulated enthalpies, which include the vibrations that these energies lack. r²SCAN+rVV10's mean errors, with their shares of the enthalpies' mean size, were 0.17 eV (5%) for 19 sublimations of halides, 0.10 eV (9%) for 13 gaseous dimers and adducts, 0.31 eV (33%) for 9 gas reactions that each exchange two to four F for Cl (half of it from InF₃ alone) and 0.33 eV (35%) for 4 reactions that form gaseous acetylacetonates. In the first two groups its values mostly lie above the enthalpies. On r²SCAN+rVV10's structures the four shares were 4, 8, 50 and 52% in HSE06-D3(BJ); 11, 10, 39 and 46% in rev-vdW-DF2; 43, 42, 41 and 53% in RPBE; 4, 5, 35 and 24% in ωB97M-V.", "Energies are electronic ones, extrapolated to no smearing, with no zero-point, thermal or entropy terms and no spin–orbit coupling. They hold for this slab and coverage, and the slab's size wasn't varied for this case.", "These are differences between minima. No barrier was calculated, nor any decomposition of the ligands, and each gas is the one written molecule, though some would condense or form larger ones."], "doubts": ["An amorphous surface has many unlike sites, and this is one site of one small model.", "Some of these results are doubtful; see the notes after them."], "values": [{"quantity": "energy to take up the last ligand from its acid", "definition": "[the surface with 2 acac on its Hf atom and 2 F fewer] + Hacac → [the surface with 3 acac on its Hf atom and 3 F fewer] + HF", "eV": {"r²SCAN+rVV10": 0.44, "HSE06-D3(BJ)": 0.4, "rev-vdW-DF2": 0.53, "RPBE": 1.68, "ωB97M-V": 0.29}, "agreement": "The 4 methods with dispersion agree on the sign, and span 0.24 eV, or 55% of r²SCAN+rVV10's value. RPBE, without dispersion, has the same sign as r²SCAN+rVV10."}, {"quantity": "energy for the atom to leave with its ligands", "definition": "[the surface with 3 acac on its Hf atom and 3 F fewer] → [the surface without its Hf atom and 4 F] + HfF(acac)₃", "eV": {"r²SCAN+rVV10": 3.81, "HSE06-D3(BJ)": 3.52, "rev-vdW-DF2": 2.85, "RPBE": -0.96, "ωB97M-V": 4.09}, "agreement": "The 4 methods with dispersion agree on the sign, and span 1.24 eV, or 33% of r²SCAN+rVV10's value. RPBE, without dispersion, has the opposite sign to r²SCAN+rVV10."}, {"quantity": "energy for the atom to leave as its plain halide", "definition": "[the starting surface] → [the surface without its Hf atom and 4 F] + HfF₄", "eV": {"r²SCAN+rVV10": 3.19, "HSE06-D3(BJ)": 2.64, "rev-vdW-DF2": 2.25, "ωB97M-V": 3.29}}, {"quantity": "energy of the whole removal from this site", "definition": "[the starting surface] + 3 Hacac → [the surface without its Hf atom and 4 F] + HfF(acac)₃ + 3 HF", "eV": {"r²SCAN+rVV10": 2.88, "HSE06-D3(BJ)": 2.4, "rev-vdW-DF2": 2.26, "ωB97M-V": 2.72}}, {"quantity": "energy to take up the last ligand from another reagent", "definition": "[the surface with 2 acac on its Hf atom and 2 F fewer] + Sn(acac)₂ → [the surface with 3 acac on its Hf atom and 3 F fewer] + SnF(acac)", "eV": {"HSE06-D3(BJ)": 0.17, "rev-vdW-DF2": 0.26, "RPBE": 1.11, "ωB97M-V": 0.14}}, {"quantity": "energy of the whole removal from this site by that reagent", "definition": "[the starting surface] + 3 Sn(acac)₂ → [the surface without its Hf atom and 4 F] + HfF(acac)₃ + 3 SnF(acac)", "eV": {"r²SCAN+rVV10": 2.19, "HSE06-D3(BJ)": 1.72, "rev-vdW-DF2": 1.47, "RPBE": -0.5, "ωB97M-V": 2.28}, "agreement": "The 4 methods with dispersion agree on the sign, and span 0.81 eV, or 37% of r²SCAN+rVV10's value. RPBE, without dispersion, has the opposite sign to r²SCAN+rVV10."}], "notes": ["With 2 acac, 1 of the surface's own F has gone to a new site, and that state's energy includes this, on which the methods can differ much.", "In the search for the surface with 3 acac on its Hf atom and 3 F fewer, the learned potential met a form 0.28 eV below its own lowest, in which a ligand was no longer bonded to the reacting atom, and which DFT didn't calculate. That form was passed over, so the state may be metastable.", "With 3 acac, the Hf atom has moved 2.0 Å from its place in the rebuilt surface."], "states": {"about": "All of these are r²SCAN+rVV10's, unless a key names another method. An atom's number is its place in the cell, and a bonded neighbour is any atom within about 1.3 times the sum of the covalent radii. A slab's gap and edges are those of the whole thin slab at its k-points, surface states and underside included, so they aren't the material's own. Where a molecule has no bound empty level, its LUMO is a state of its box. The dipole is the whole cell's, and is positive where its positive end is on top. Numbers differ from state to state. Positions are those of the reacting atom, its ligands and their bonded neighbours, or of the atoms around a vacancy, with the vacuum along +z.", "each": [{"state": "the starting surface", "formula": "Hf₂₆O₂₆F₅₂", "other_starts_relaxed_by_dft_lie_higher_by_eV": [0.24], "bonded_neighbours_Å": {"Hf59": "F48 1.88, F13 2.02, F25 2.12, F28 2.12, F46 2.13, F42 2.18, O89 2.20"}, "bonds_that_tie_it_to_the_surface_Å": {"Hf59": [2.02, 2.12, 2.12, 2.13, 2.18, 2.2]}, "bader_charges_e": {"Hf59": 2.86}, "gap_eV": {"r²SCAN+rVV10": 4.99, "HSE06-D3(BJ)": 6.2}, "band_edges_from_the_vacuum_eV": {"r²SCAN+rVV10": {"highest_filled": -8.75, "lowest_empty": -3.75}, "HSE06-D3(BJ)": {"highest_filled": -9.54, "lowest_empty": -3.34}}, "dipole_e_Å": -0.16, "positions_Å": "F13 4.50 -0.51 15.27; F25 7.27 -3.07 15.65; F28 6.74 0.88 15.06; F42 4.94 -2.58 16.37; F46 8.11 -1.32 14.35; F48 6.92 -0.79 17.37; Hf59 6.40 -1.14 15.60; O89 5.67 -2.30 13.86"}, {"state": "the surface with 2 acac on its Hf atom and 2 F fewer", "formula": "Hf₂₆C₁₀H₁₄O₃₀F₅₀", "other_starts_relaxed_by_dft_lie_higher_by_eV": [0.65, 0.66, 0.69, 0.75], "bonded_neighbours_Å": {"Hf57": "F13 2.04, F27 2.07, F45 2.14, O123 2.06, O117 2.12, O109 2.13, O87 2.23"}, "bonds_that_tie_it_to_the_surface_Å": {"Hf57": [2.04, 2.07, 2.14, 2.23]}, "ligands'_bonds_to_metal_atoms_Å": ["acac: O103–Hf51 2.07, O109–Hf54 2.62, O109–Hf57 2.13", "acac: O117–Hf57 2.12, O123–Hf57 2.06"], "rise_from_its_starting_place_Å": 0.07, "bader_charges_e": {"Hf57": 2.83, "O103": -1.29, "O109": -1.29, "O117": -1.24, "O123": -1.24, "sum over the ligands": -1.23}, "gap_eV": {"r²SCAN+rVV10": 3.61, "HSE06-D3(BJ)": 4.44}, "dipole_e_Å": 1.54}, {"state": "the surface with 3 acac on its Hf atom and 3 F fewer", "formula": "Hf₂₆C₁₅H₂₁O₃₂F₄₉", "other_starts_relaxed_by_dft_lie_higher_by_eV": [0.0, 0.09, 0.2], "bonded_neighbours_Å": {"Hf56": "O116 2.04, O130 2.08, O136 2.14, O102 2.27, F14 2.06, F28 2.08, F25 2.10"}, "bonds_that_tie_it_to_the_surface_Å": {"Hf56": [2.06, 2.08, 2.1]}, "ligands'_bonds_to_metal_atoms_Å": ["acac: O102–Hf53 2.47, O102–Hf56 2.27, O108–Hf50 2.08", "acac: O116–Hf56 2.04, O122–Hf59 2.29, O122–Hf72 2.33", "acac: O130–Hf56 2.08, O136–Hf56 2.14"], "rise_from_its_starting_place_Å": 0.32, "bader_charges_e": {"Hf56": 2.85, "O102": -1.29, "O108": -1.29, "O116": -1.26, "O122": -1.29, "O130": -1.25, "O136": -1.24, "sum over the ligands": -1.91}, "gap_eV": {"r²SCAN+rVV10": 3.13, "HSE06-D3(BJ)": 3.95}, "band_edges_from_the_vacuum_eV": {"r²SCAN+rVV10": {"highest_filled": -5.8, "lowest_empty": -2.67}, "HSE06-D3(BJ)": {"highest_filled": -6.27, "lowest_empty": -2.32}}, "dipole_e_Å": 2.06, "positions_Å": "F14 9.87 0.56 15.03; F25 8.58 -1.38 14.10; F28 6.94 0.95 15.02; Hf50 3.89 -2.70 14.65; Hf53 7.56 -3.13 13.57; Hf56 8.26 -0.38 15.91; Hf59 11.78 0.96 14.07; Hf72 12.50 -2.22 15.37; O102 7.64 -2.56 15.96; C103 7.69 -3.39 16.97; C104 9.00 -4.01 17.32; C105 6.59 -3.76 17.74; C106 5.23 -3.49 17.53; C107 4.22 -4.01 18.50; O108 4.78 -2.87 16.52; H109 8.97 -5.05 17.00; H110 9.17 -4.00 18.40; H111 9.83 -3.52 16.82; H112 6.81 -4.40 18.58; H113 4.66 -4.30 19.45; H114 3.74 -4.88 18.04; H115 3.44 -3.26 18.64; O116 9.67 -1.01 17.24; C117 10.22 -0.56 18.31; C118 9.44 -0.76 19.56; C119 11.43 0.12 18.35; C120 12.26 0.46 17.28; C121 13.38 1.42 17.47; O122 12.12 -0.04 16.10; H123 8.49 -0.22 19.47; H124 9.97 -0.43 20.45; H125 9.19 -1.82 19.65; H126 11.73 0.51 19.32; H127 14.26 1.08 16.93; H128 13.60 1.58 18.53; H129 13.08 2.37 17.02; O130 6.70 -0.48 17.27; C131 6.03 0.41 17.93; C132 4.75 -0.08 18.52; C133 6.47 1.71 18.12; C134 7.73 2.15 17.69; C135 8.19 3.54 18.00; O136 8.54 1.41 17.05; H137 4.22 0.70 19.06; H138 4.97 -0.91 19.21; H139 4.12 -0.49 17.73; H140 5.84 2.40 18.67; H141 9.27 3.58 18.02; H142 7.75 3.92 18.92; H143 7.85 4.18 17.17"}, {"state": "Hacac", "formula": "C₅H₈O₂", "bonded_neighbours_Å": {"H1": "O8 1.03"}, "bader_charges_e": {"H1": 0.65}}, {"state": "HF", "formula": "HF", "bonded_neighbours_Å": {"H1": "F2 0.92"}, "bader_charges_e": {"H1": 0.72, "F2": -0.72}}, {"state": "the surface without its Hf atom and 4 F", "formula": "Hf₂₅O₂₆F₄₈", "other_starts_relaxed_by_dft_lie_higher_by_eV": [0.02, 0.18, 0.25, 0.31], "bonded_neighbours_Å": {"O84": "Hf52 2.00, Hf49 2.10, Hf50 2.25", "F23": "Hf49 1.91", "Hf52": "F45 1.90, F11 2.25, O84 2.00, O91 2.01, O81 2.18, O86 2.30", "F26": "Hf61 1.88", "Hf49": "F23 1.91, F5 2.12, O99 2.01, O85 2.07, O84 2.10, O98 2.19", "Hf61": "F26 1.88, F47 2.04, F34 2.06, F6 2.07, F33 2.09, F9 2.13, F17 2.20", "F44": "Hf70 1.89", "Hf54": "O81 2.01, O96 2.01, O99 2.02, O94 2.08, F24 2.04, F36 2.16"}, "gap_eV": {"r²SCAN+rVV10": 5.14, "HSE06-D3(BJ)": 6.32}, "dipole_e_Å": -0.27, "positions_Å": "F23 4.69 -2.60 16.43; F26 7.35 1.70 15.04; F44 -0.54 -2.48 16.90; Hf49 3.75 -2.59 14.77; Hf52 7.45 -3.10 13.52; Hf54 4.78 -5.40 12.50; Hf61 6.44 1.83 13.40; O84 5.61 -2.37 13.82"}, {"state": "HfF(acac)₃", "formula": "HfC₁₅H₂₁O₆F", "bonded_neighbours_Å": {"Hf1": "F2 1.92, O37 2.12, O23 2.13, O9 2.13, O3 2.17, O31 2.17, O17 2.17"}, "bader_charges_e": {"Hf1": 2.8, "F2": -0.72, "O3": -1.25, "O9": -1.24, "O17": -1.25, "O23": -1.24, "O31": -1.25, "O37": -1.24}, "homo_lumo_gap_eV": {"r²SCAN+rVV10": 3.6, "HSE06-D3(BJ)": 4.42}, "positions_Å": "Hf1 10.85 9.88 10.93; F2 11.83 8.26 10.60; O3 9.52 10.48 12.54; C4 8.29 10.26 12.78; C5 7.68 11.11 13.86; C6 7.52 9.30 12.13; C7 8.06 8.43 11.17; C8 7.21 7.37 10.55; O9 9.27 8.47 10.79; H10 8.25 10.99 14.78; H11 6.63 10.87 14.04; H12 7.76 12.16 13.56; H13 6.48 9.18 12.41; H14 7.17 7.54 9.47; H15 6.20 7.35 10.95; H16 7.68 6.40 10.70; O17 11.45 11.95 11.21; C18 11.90 12.60 12.21; C19 11.91 14.09 12.06; C20 12.37 12.01 13.38; C21 12.45 10.63 13.55; C22 13.02 10.04 14.80; O23 12.06 9.78 12.67; H24 12.35 14.60 12.91; H25 10.88 14.44 11.93; H26 12.45 14.36 11.15; H27 12.74 12.65 14.17; H28 13.38 10.80 15.49; H29 13.83 9.36 14.54; H30 12.25 9.44 15.29; O31 9.31 10.92 9.80; C32 9.34 11.73 8.82; C33 8.06 12.45 8.54; C34 10.47 11.94 8.03; C35 11.66 11.24 8.21; C36 12.82 11.47 7.29; O37 11.84 10.38 9.12; H38 7.26 11.72 8.38; H39 8.13 13.10 7.67; H40 7.78 13.04 9.41; H41 10.39 12.64 7.21; H42 13.11 10.51 6.84; H43 13.67 11.81 7.87; H44 12.60 12.19 6.50"}, {"state": "HfF₄", "formula": "HfF₄", "bonded_neighbours_Å": {"Hf1": "F5 1.89, F2 1.89, F4 1.89, F3 1.89"}, "bader_charges_e": {"Hf1": 2.78, "F5": -0.69}}, {"state": "Sn(acac)₂", "formula": "SnC₁₀H₁₄O₄", "bonded_neighbours_Å": {"Sn1": "O8 2.15, O22 2.15, O2 2.26, O16 2.26"}, "bader_charges_e": {"Sn1": 1.45, "O22": -1.25}}, {"state": "SnF(acac)", "formula": "SnC₅H₇O₂F", "bonded_neighbours_Å": {"Sn1": "F2 1.96, O9 2.13, O3 2.13"}, "bader_charges_e": {"Sn1": 1.44, "F2": -0.76, "O9": -1.25}}]}, "notes_on_the_results": {"doubts": ["In the surface with 3 acac on its Hf atom and 3 F fewer the ligands come within 2.4 Å of their periodic images, so its energy is that of a crowded layer."]}, "run_times": ["r²SCAN+rVV10 relaxation in our DFT code, with the learned potential PET-MAD choosing the steps, 23 runs (99 to 143 atoms): 48 to 323 s each on 16 vCPUs (AMD EPYC, AMD EPYC 9755, Intel Xeon, Intel Xeon 6975P-C).", "r²SCAN+rVV10 single point in our DFT code, with a search for lower electronic states, 23 runs (99 to 143 atoms): 113 to 839 s each on 16 vCPUs (AMD EPYC, AMD EPYC 9755, Intel Xeon).", "search for low forms with the learned potential PET-MAD and D3(BJ), 9 runs (99 to 143 atoms): 1,598 to 4,224 s each on 16 vCPUs (AMD EPYC, Intel Xeon).", "search for low forms with the learned potential PET-MAD and D3(BJ) (104 atoms): 1,740 s on 32 vCPUs (AMD EPYC).", "rev-vdW-DF2 single point in our DFT code, with a search for lower electronic states, 5 runs (99 to 143 atoms): 53 to 170 s each on 16 vCPUs (AMD EPYC, AMD EPYC 9755, Intel Xeon).", "RPBE single point in our DFT code, with a search for lower electronic states, 5 runs (99 to 143 atoms): 50 to 140 s each on 16 vCPUs (AMD EPYC, AMD EPYC 9755, Intel Xeon).", "HSE06-D3(BJ) single point in our DFT code, with a search for lower electronic states, 3 runs (104 to 143 atoms): 24 to 25 s each on one H100.", "ωB97M-V single point in our DFT code, with a search for lower electronic states, 3 runs (104 to 143 atoms): 55 to 82 s each on one H100.", "search for a molecule's low forms with the learned potential OrbMol-v2, 6 runs (2 to 44 atoms): 16 to 932 s each on 8 vCPUs (AMD EPYC, Intel Xeon).", "r²SCAN+rVV10 relaxation of a molecule in our DFT code, with the learned potential OrbMol-v2 choosing the steps, 6 runs (2 to 44 atoms): 12 to 823 s each on 16 vCPUs (AMD EPYC).", "r²SCAN+rVV10 single point of a molecule in our DFT code, with a search for lower electronic states, 4 runs (2 to 16 atoms): 32 to 57 s each on 8 vCPUs (AMD EPYC).", "rev-vdW-DF2 single point of a molecule in our DFT code, with a search for lower electronic states, 4 runs (2 to 16 atoms): 18 to 34 s each on 8 vCPUs (AMD EPYC).", "RPBE single point of a molecule in our DFT code, with a search for lower electronic states, 4 runs (2 to 16 atoms): 9 to 20 s each on 8 vCPUs (AMD EPYC).", "HSE06-D3(BJ) single point of a molecule in our DFT code, with a search for lower electronic states, 4 runs (5 to 29 atoms): 11 to 19 s each on one H200.", "ωB97M-V single point of a molecule in our DFT code, with a search for lower electronic states, 4 runs (15 to 44 atoms): 21 to 35 s each on one H200.", "HSE06-D3(BJ) single point of a molecule in our DFT code, with a search for lower electronic states (2 atoms): 19 s on 8 vCPUs (AMD EPYC).", "ωB97M-V single point of a molecule in our DFT code, with a search for lower electronic states (2 atoms): 66 s on 8 vCPUs (AMD EPYC).", "HSE06-D3(BJ) single point in our DFT code, with a search for lower electronic states, 2 runs (99 atoms): 599 to 848 s each on 16 vCPUs (AMD EPYC, Intel Xeon).", "ωB97M-V single point in our DFT code, with a search for lower electronic states, 2 runs (99 atoms): 1,665 to 1,842 s each on 16 vCPUs (AMD EPYC).", "r²SCAN+rVV10 single point of a molecule in our DFT code, with a search for lower electronic states, 2 runs (29 to 44 atoms): 47 to 96 s each on 16 vCPUs (AMD EPYC).", "rev-vdW-DF2 single point of a molecule in our DFT code, with a search for lower electronic states, 2 runs (29 to 44 atoms): 32 to 54 s each on 16 vCPUs (AMD EPYC).", "RPBE single point of a molecule in our DFT code, with a search for lower electronic states, 2 runs (29 to 44 atoms): 17 to 41 s each on 16 vCPUs (AMD EPYC).", "HSE06-D3(BJ) single point of a molecule in our DFT code, with a search for lower electronic states (44 atoms): 18 s on one H100.", "ωB97M-V single point of a molecule in our DFT code, with a search for lower electronic states (5 atoms): 17 s on one H100."]}